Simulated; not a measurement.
{"formula": "CsCeTeS", "space_group": "P-6m2", "property": "band gap", "method": {"name": "HSE06, without phonons or spin–orbit coupling", "program": "dft", "known_error": "We have no test on such magnets, and in our tests on 44 magnetic insulators of 3d metals HSE06 missed the measured gap by 0.7 eV on average."}, "notes": ["Whether the gap is direct is judged in the zone of the magnetic cell, which is twice as large as the crystal's primitive cell and folds its bands.", "Spin–orbit coupling, which is left out, splits a partly filled f shell, and may change this gap markedly.", "The remaining notes are on the crystal's structure and ground state.", "r²SCAN leaves the 4f electron of trivalent Ce at the Fermi level, which can make an insulator a metal. A partly filled 4f shell has several states in r²SCAN, and a calculation can end in one that is up to 0.1 eV per atom above the lowest.", "r²SCAN+rVV10 can choose the wrong magnetic order, or give one to a crystal that really has none."], "caution": "The crystal's structure or ground state is in some doubt; see the notes after the results.", "structure": {"cell": {"a": 4.443, "c": 16.952}, "sites": [["Cs", "1a", 0, 0, 0], ["Cs", "1d", "1/3", "2/3", 0.5], ["Ce", "2i", "2/3", "1/3", 0.2277], ["Te", "2g", 0, 0, 0.3387], ["S", "2h", "1/3", "2/3", 0.1456]], "relaxed_in": "r²SCAN+rVV10", "starting_structure": "a calculated one from the Open Quantum Materials Database"}, "values": {"band_gap_eV": 2.26, "gap_type": "direct", "least_direct_gap_eV": 2.26, "band_gap_with_spin_orbit_eV": null}, "ground_state": {"method": "r²SCAN+rVV10", "program": "dft", "energy_above_hull_meV_per_atom": 27, "band_gap_eV": 0.92, "band_gap_with_spin_orbit_eV": 0.87, "magnetic_order": "antiferromagnetic", "kind_of_order_is_decided_in_this_method": false}, "notes_on_the_results": {"notes": ["HSE06 with spin–orbit coupling isn't set up here for magnets. The change that the coupling makes in r²SCAN+rVV10 would leave a gap of 2.21 eV, but what it does to this partly filled shell there needn't hold in HSE06.", "The remaining notes are on the crystal's structure and ground state.", "The magnetic order is undecided, since the states that were compared may fill their orbitals differently."]}, "run_times": {"this_property": ["HSE06 single point with band energies (16 atoms, 18 k-points, bands at 7 k-points, spin-polarised): 13 min on 32 vCPUs (Intel Xeon)."]}}